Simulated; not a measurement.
{"formula": "InBS2", "space_group": "R-3m", "property": "refractive index and optical absorption", "method": {"name": "r²SCAN by independent particles, moved to HSE06's gap, without excitons, local fields, phonons or spin–orbit coupling", "program": "dft", "known_error": "In our tests on 54 crystals with direct gaps over 1.2 eV, it missed the refractive index measured below the gap by 3% on average, while Abbe numbers were about a quarter too high, and absorption near the edge was often only half the measured."}, "notes": ["The onsets share the error of HSE06's gap. In our tests on 150 semiconductors to which it gave 1 to 4 eV, HSE06 missed the measured gap by 0.3 eV on average, and was up to about 1 eV too narrow in ionic ones.", "Coordinates of k are in the reciprocal axes of the conventional cell.", "The remaining notes are on the crystal's structure and ground state.", "The gap in r²SCAN is typically 20 to 30% too narrow, by our tests."], "structure": {"cell": {"a": 9.951, "c": 17.533}, "sites": [["In", "18h", 0.1374, 0.8626, 0.0829], ["B", "18h", 0.1022, 0.8978, 0.2948], ["S", "18h", 0.1068, 0.8932, 0.7392], ["S", "18h", 0.1246, 0.8754, 0.4064]], "relaxed_in": "r²SCAN", "starting_structure": "a calculated one from the Alexandria database"}, "values": {"refractive_index_at_long_wavelengths": 2.8, "electronic_permittivity": 7.82, "refractive_index_at_589_nm": 3.24, "refractive_index_at_589_nm_by_polarisation": {"across c": 3.31, "along c": 3.11}, "birefringence_at_long_wavelengths": 0.115, "birefringence_at_589_nm": 0.199, "abbe_number": null, "onset_of_direct_absorption_at_1_per_μm_eV": 2.32, "onset_above_band_gap_eV": 0.1, "onset_of_direct_absorption_at_10_per_μm_eV": 2.55, "direct_absorption_at_589_nm_per_μm": 0, "efficiency_of_an_ideal_solar_cell_0.5_μm_thick_by_direct_absorption_percent": 15.1}, "ground_state": {"method": "r²SCAN", "program": "dft", "energy_above_hull_meV_per_atom": 160, "magnetic_order": "none"}, "notes_on_the_results": {"notes": ["Every transition is moved up by 0.32 eV, which makes the least direct gap 2.31 eV, as in HSE06. The band gap in HSE06 is 2.21 eV, and without phonons nothing is absorbed between the two.", "The transition across r²SCAN's least direct gap, at a point near k = (0.01, 0.26, 0.05), is weak: its Kane energy 2|p|²/m is 0.23 eV, as a mean over polarisations (0.35 across c and 0.00 along c). The first transition at that point whose mean Kane energy is 1 eV or more lies 0.37 eV higher.", "The polarisations' onsets lie close together: their spread, from where one reaches 1 per μm to where all do, is 0.08 eV.", "Up to 9 eV, the mean ε₂, smoothed by 0.1 eV, has peaks of 6.2 at 2.8 eV and 10 at 3.5 eV.", "The mean index rises by 0.7763 from 656 to 486 nm, for an Abbe number of 2.9, which doesn't count, since the crystal absorbs at or near those wavelengths.", "Sunlight (AM1.5G) offers 10.4 mA/cm² above the band gap of 2.21 eV, of which a film 500 nm thick on a mirror, with no reflection at its front, absorbs 8.6 by direct transitions. With only the radiative loss of a perfect absorber with that gap, a film's efficiency would be 15.1%."]}, "run_times": {"this_property": ["HSE06 single point with band energies (24 atoms, 3×3×3 k-mesh, bands at 6 k-points): 42 s on 16 vCPUs (AMD EPYC).", "r²SCAN single point with independent-particle optics (24 atoms, 50 k-points, 179 bands, k·p interpolation between the k-points): 75 s on 4 vCPUs (AMD EPYC).", "r²SCAN single point with independent-particle optics (24 atoms, 50 k-points, 1 k-point for the optics, 39 empty bands): 26 s on 4 vCPUs (AMD EPYC).", "Together these used 18 vCPU-minutes."]}}